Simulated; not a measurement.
{"formula": "CsMn2P6O18", "space_group": "P-1", "property": "effective masses", "method": {"name": "r²SCAN+U without spin–orbit coupling or phonons, as the bare bands' conductivity masses, averaged over each edge's carriers at 300 K", "program": "The DFT code and BoltzTraP2 26.3.1"}, "notes": ["A carrier's mass is the harmonic mean over directions.", "The distance to the next band is the least at one k-point, among the states within 0.1 eV of the edge.", "The moments are held in their order, which a real crystal may have lost at 300 K. Another order, even of nearly the same energy, can halve or double a heavy mass.", "Values are capped at 50 mₑ. A heavier mass is only rough, and the interpolation's noise can make it far too light.", "These masses can depend strongly on the U, and with the same U two codes differed by a quarter in one of our tests. Real carriers in such a crystal may hop as small polarons, which are left out.", "The remaining notes are on the crystal's structure and ground state.", "In our tests on oxides of divalent Mn or Ni, the gap in r²SCAN with a U was mostly too narrow, by up to 1.8 eV.", "r²SCAN+U can choose the wrong magnetic order, or give one to a crystal that really has none."], "caution": "Some of these results are doubtful; see the notes after them.", "structure": {"cell": {"a": 5.22, "b": 8.868, "c": 9.16, "alpha": 89.13, "beta": 74.66, "gamma": 74.64}, "sites": [["Cs", "1a", 0, 0, 0], ["Mn", "1e", 0.5, 0.5, 0], ["Mn", "1f", 0.5, 0, 0.5], ["P", "2i", 0.0497, 0.5439, 0.793], ["P", "2i", 0.0941, 0.7614, 0.542], ["P", "2i", 0.4944, 0.2558, 0.7531], ["O", "2i", 0.1447, 0.6033, 0.6307], ["O", "2i", 0.1576, 0.6102, 0.9051], ["O", "2i", 0.1877, 0.2004, 0.4782], ["O", "2i", 0.1901, 0.8815, 0.6079], ["O", "2i", 0.1915, 0.361, 0.7597], ["O", "2i", 0.257, 0.4353, 0.1701], ["O", "2i", 0.3144, 0.6828, 0.3847], ["O", "2i", 0.4362, 0.7047, 0.1045], ["O", "2i", 0.4999, 0.0902, 0.7274]], "relaxed_in": "r²SCAN+U (U = 1.7 eV on Mn)", "starting_structure": "a calculated one from the Materials Project"}, "values": {"electron_mass_mₑ": 7.0, "electron_masses_by_direction_mₑ": {"along [011]": 2.4, "at 9° from [01−1]": "over 50", "at 9° from the normal to the bc plane": "over 50"}, "electron_density_of_states_mass_mₑ": 10, "effective_density_of_conduction_states_at_300_K_per_cm3": 7.9e+20, "distance_to_the_next_conduction_band_of_its_spin_eV": 2.24, "hole_mass_mₑ": "over 50", "hole_masses_by_direction_mₑ": {"at 17° from [011]": "over 50", "at 16° from [01−1]": "over 50", "at 5° from the normal to the bc plane": "over 50"}, "hole_density_of_states_mass_mₑ": 18, "effective_density_of_valence_states_at_300_K_per_cm3": 1.9e+21, "distance_to_the_next_valence_band_of_its_spin_eV": 0.32}, "ground_state": {"method": "r²SCAN+U", "program": "dft", "energy_above_hull_meV_per_atom": 1, "magnetic_order": "antiferromagnetic"}, "notes_on_the_results": {"notes": ["Electrons: 2.37 mₑ along [011], 240 at 9° from [01−1] and 860 at 9° from the normal to the bc plane, with a harmonic mean of 7.01. Their density-of-states mass, with all bands and valleys, is 9.97 mₑ. At the edge's own wavevector, the next band of its spin lies 2.34 eV higher. Among the states within 0.1 eV of the edge, that vertical distance falls to about 2.24 eV.", "Holes: 83 mₑ at 17° from [011], 280 at 16° from [01−1] and 1700 at 5° from the normal to the bc plane, with a harmonic mean of 190. Their density-of-states mass, with all bands and valleys, is 17.7 mₑ. At the edge's own wavevector, the next band of its spin lies 0.33 eV lower. Among the states within 0.1 eV of the edge, that vertical distance falls to about 0.32 eV.", "The gap of these bands, 0.55 eV, is well under HSE06's, 1.73, but HSE06 can overstate the gaps of such compounds, so either may be the nearer.", "The real crystal may be a metal, without these band edges.", "The magnetic cell is twice as large as the crystal's primitive cell. That folds the bands, so the next band can be the same one, brought from another wavevector.", "The remaining notes are on the crystal's structure and ground state.", "The crystal's relaxation began in space group P1 with 27 atoms in the primitive cell, and ended within 0.03 Å of the higher symmetry of space group P-1."], "on_the_method": {"known_error": "We have no test on magnets or on bands as narrow as its electrons' and holes', whose masses depend strongly on the functional and the U, and whose real carriers often hop as small polarons."}}, "run_times": {"this_property": ["r²SCAN+U single point with band energies, 5 runs (54 atoms, 64 k-points, spin-polarised): from 2.2 min (bands at 1 k-point) to 16 min (bands at 320 k-points) on 16 vCPUs (Intel Xeon), summing to 41 min.", "BoltzTraP2, band interpolation and Boltzmann transport (54 atoms, 6 bands, 277 irreducible k-points): 2 s on 4 vCPUs (Intel Xeon).", "Together these used 11 vCPU-hours."]}}